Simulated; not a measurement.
{"formula": "TiCuSiAs", "space_group": "P4/nmm", "property": "electric field gradients and quadrupole couplings", "method": {"name": "r²SCAN", "program": "dft", "known_error": "In our tests on 74 crystals, 83 quadrupole couplings of various elements lay typically 10% from the measured ones, and within 25% four times in five, though small ones can be far off."}, "notes": ["The gradients are for atoms at rest. Vzz is the tensor's principal value of largest size. A coupling is the size of eQVzz/h, for the isotope's tabulated quadrupole moment Q (Stone, IAEA, INDC(NDS)-0833, 2021)."], "caution": "Some of these results are doubtful; see the notes after them.", "values": {"sites": {"Ti": {"Vzz_1e21_V_per_m2": 0.1, "asymmetry": 0.0, "isotope": "49Ti", "quadrupole_coupling_size_MHz": 0.627, "highest_NQR_line_MHz": 0.134}, "Cu": {"Vzz_1e21_V_per_m2": 2.45, "asymmetry": 0.0, "Vzz_axis": "along c", "isotope": "63Cu", "quadrupole_coupling_size_MHz": 13.0, "highest_NQR_line_MHz": 6.52}, "Si": {"Vzz_1e21_V_per_m2": -3.7, "asymmetry": 0.0}, "As": {"Vzz_1e21_V_per_m2": 11.8, "asymmetry": 0.0, "isotope": "75As", "quadrupole_coupling_size_MHz": 88.4, "highest_NQR_line_MHz": 44.2}}}, "structure": {"origin_choice": 2, "cell": {"a": 3.533, "c": 9.339}, "sites": [["Ti", "2c", 0.25, 0.25, 0.285], ["Cu", "2a", 0.75, 0.25, 0], ["Si", "2b", 0.75, 0.25, 0.5], ["As", "2c", 0.25, 0.25, 0.8108]], "relaxed_in": "r²SCAN", "starting_structure": "a calculated one from the Materials Project"}, "ground_state": {"method": "r²SCAN", "program": "dft", "energy_above_hull_meV_per_atom": 47, "magnetic_order": "none"}, "notes_on_the_results": {"notes": ["By Löwdin's projections, Cu's d orbitals hold 9.75 electrons, and dxy + dx²−y² − (dxz + dyz)/2 − dz² is +0.03, with z along the axis of Vzz. These counts move charge from anions to cations, so they compare only between sites with like neighbours, and to about 0.03 electron. A positive imbalance makes Vzz more positive, but uneven p orbitals, which aren't counted, often outweigh it.", "At Ti, Si and As, a coarser mesh of k-points may change the gradient by up to a quarter, or by 0.04 × 10²¹ V/m² where it is small."]}, "run_times": {"this_property": ["r²SCAN single point with electric field gradients (8 atoms, 3,468 k-points): 15 s on 16 vCPUs (AMD EPYC).", "r²SCAN single point with electric field gradients (8 atoms, 1,620 k-points): 26 s on 4 vCPUs (AMD EPYC).", "r²SCAN single point (8 atoms, 768 k-points): 24 s on 4 vCPUs (AMD EPYC).", "Together these used 7.3 vCPU-minutes."]}}